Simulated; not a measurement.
{"formula": "C10H22Cl2CuN2O8S2", "space_group": "P-1", "property": "magnetic ground state among collinear orders", "method": {"name": "r²SCAN+rVV10", "program": "dft", "known_error": "On insulators without a U in our tests, it told rightly whether a magnet has a net moment or is an antiferromagnet in 124 of 135, missed measured ordered moments by 0.4 μB on average, and gave an order to 9 of 22 that really have none. Its competing phases and elements may have used any of our builds. Put on one zero, their energies agreed within 0.13 meV per atom in nine of ten, but about one magnetic run in fifty ended in another state."}, "notes": ["The moments are spins alone, and a site's is that within a sphere whose radius is about 0.4 of its atom's shortest bond.", "Without a U, the gap in r²SCAN+rVV10 of a compound with moments on an open d shell can be several times too narrow."], "caution": "Some of these results are doubtful; see the notes after them.", "structure": {"cell": {"a": 6.844, "b": 8.028, "c": 9.39, "alpha": 98.33, "beta": 111.37, "gamma": 110.43}, "sites": [["N", "2i", 0.2528, 0.242, 0.1738], ["H", "2i", 0.0227, 0.0734, 0.6655], ["H", "2i", 0.0537, 0.3335, 0.3636], ["H", "2i", 0.1941, 0.2617, 0.522], ["H", "2i", 0.2031, 0.9769, 0.6252], ["H", "2i", 0.1868, 0.3371, 0.1518], ["H", "2i", 0.3109, 0.3245, 0.9159], ["H", "2i", 0.3647, 0.1354, 0.3628], ["H", "2i", 0.4225, 0.697, 0.035], ["H", "2i", 0.4638, 0.3792, 0.421], ["H", "2i", 0.4228, 0.5466, 0.783], ["H", "2i", 0.4324, 0.7697, 0.7868], ["Cu", "1a", 0, 0, 0], ["C", "2i", 0.085, 0.9661, 0.6799], ["C", "2i", 0.1172, 0.2289, 0.3912], ["C", "2i", 0.3115, 0.2468, 0.3436], ["C", "2i", 0.418, 0.2598, 0.9791], ["C", "2i", 0.4701, 0.3035, 0.1547], ["O", "2i", 0.0255, 0.4911, 0.8361], ["O", "2i", 0.1744, 0.8172, 0.1642], ["O", "2i", 0.1909, 0.7596, 0.4083], ["O", "2i", 0.3869, 0.6542, 0.2808], ["S", "2i", 0.2515, 0.0078, 0.8923], ["Cl", "2i", 0.1815, 0.6849, 0.255]], "relaxed_in": "r²SCAN+rVV10", "starting_structure": "a measured one from the Crystallography Open Database"}, "values": {"magnetic_order": "ferromagnetic", "kind_of_order_is_decided_in_this_method": false, "net_moment_μB_per_formula_unit": 1.0, "magnetisation_T": 0.027, "site_moments_μB": {"N": 0.04, "Cu": 0.5, "S": 0.06}, "list_of_orders": [{"order": "spins opposed in none of the Cu–Cu pairs at 6.84 Å, none at 8.03 Å and all at 9.39 Å", "energy_meV_per_magnetic_atom": -0.4}, {"order": "spins opposed in none of the Cu–Cu pairs at 6.84 Å, all at 8.03 Å and none at 9.39 Å", "energy_meV_per_magnetic_atom": -0.4}, {"order": "spins opposed in all of the Cu–Cu pairs at 6.84 Å, none at 8.03 Å and all at 9.39 Å", "energy_meV_per_magnetic_atom": -0.2}, {"order": "spins opposed in all of the Cu–Cu pairs at 6.84 Å, all at 8.03 Å and none at 9.39 Å", "energy_meV_per_magnetic_atom": -0.2}, {"order": "parallel spins", "energy_meV_per_magnetic_atom": 0}]}, "ground_state": {"method": "r²SCAN+rVV10", "program": "dft", "energy_above_hull_meV_per_atom": 531}, "notes_on_the_results": {"notes": ["By their coarse meshes of k-points, the list's energies can be several meV off.", "The lowest orders that were compared lie within 1 meV per magnetic atom of each other, so in this method the crystal would order only below about 10 K, if at all, unless other pairs of spins couple more strongly.", "The magnetic order is undecided, since the lowest states are too close to rank with confidence. One of them has opposed spins and no net moment, and the values are for another.", "No state is clearly lower than this one, of those found from nine collinear starts. The list's distances and energies, per Cu, are from rougher runs with fewer k-points, on the structure relaxed from parallel spins. With the full k-points, and relaxed only where that promised a gain, the best other state lies 0.2 meV per Cu lower. That is so slight that parallel spins are shown by convention. The gap depends on the order: in r²SCAN+rVV10 and on the same k-points, another state, with opposed spins and no net moment, has a gap that is 0.06 eV wider. In the rougher runs, an opposed order at −0.2 meV per Cu has a gap in r²SCAN+rVV10 that is 0.13 eV wider than parallel spins'. The list leaves out further states, from 0.0 up."]}}